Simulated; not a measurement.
{"reaction": "[AlH2(OEt)]2 → 2 AlH2(OEt)", "what": "Splitting the dimer of ethoxodihydridoaluminium, in the gas", "ligands": {"OEt": "ethoxo"}, "about": "Each species is calculated as one uncharged molecule in vacuum, in its lowest form found, whatever its form in a real solid, liquid or vapour. Molecules are chosen to fill series, and some have never been made.", "series": ["Splitting the dimer of MH2(OEt), in the gas", "Splitting the dimer of Al(OEt)Z2, in the gas", "Splitting the dimer of AlH2Z, in the gas"], "method": {"program": "The DFT code, in Gaussian basis sets, with all electrons and scalar relativity (X2C).", "structures": "Shapes, conformers and spins were searched with the learned potential OrbMol-v2. The lowest few of each spin were then relaxed in PBE0-D3(BJ), which also gave the harmonic vibrations. That used x2c-TZVPPall on C and H, and the energies' basis on other atoms.", "energies": "Single points on those structures, each with a search for lower electronic states, in x2c-TZVPPall (quadruple zeta from K on) with added diffuse functions, and with no counterpoise correction. Open shells are unrestricted, and so is a singlet where that lowers it. Each species has the spin that is lowest in ωB97M-V, which is the main method. ωB97M(2) is a double hybrid.", "CCSD(T)": "On restricted Hartree–Fock orbitals, in x2c-TZVPPall, plus MP2's change on going to x2c-QZVPPall with added diffuse functions. Hf to Hg instead have cc-pwCVTZ-PP and cc-pwCVQZ-PP, with core potentials. The valence is correlated, with any shells just under it, and the rest is frozen. It isn't extrapolated to a complete basis.", "thermal_terms": "An ideal gas at 1 bar, of rigid rotors with PBE0-D3(BJ)'s unscaled harmonic vibrations. The entropy of modes under about 100 cm⁻¹ is damped by Grimme's formula. Only one conformer counts, so entropies and free energies of floppy molecules are rough. All the methods share these terms, and the spin–orbit shift.", "charges_and_bond_orders": "Intrinsic charges and spin populations come from the DFT code's own form of intrinsic atomic orbitals, and bond orders are Wiberg–Mayer indices in similar orbitals.", "spin_orbit_coupling": "Only degenerate radicals' first-order lowering is counted, from their PBE0 orbitals, or for a free atom from the DFT code's built-in PBE atom."}, "check_against_measurements": "This reaction counts as unchecked, as the check had too few cases like it. On 20 measured enthalpies of splitting dimers (halides of Li, Na, K, Al, Ga, In, Sn and Fe, and Al2Me6), ωB97M-V is off by a mean of 5 kJ/mol (3.1%), and passes the marks that were set beforehand.", "check_of_the_search": "Of 139 random reactions that were searched again, with 2.5 times the effort and other random starts, 0 of 263 species and 2 of 32 saddles came out over 4 kJ/mol lower. The largest fall in a barrier was 41 kJ/mol (13%). The reaction enthalpies moved by a mean of 0.1 kJ/mol (0.04%). That leaves out 1 whose repeat hadn't ended.", "products_less_reactants": {"enthalpy_at_298_K_kJ_per_mol": {"ωB97M-V": 247.3, "PBE0-D3(BJ)": 247.7, "r²SCAN-D4": 252.0, "ωB97M(2)": 244.7, "CCSD(T)": 251.3}, "agreement": "The 5 values agree on its sign. They span 7 kJ/mol, or 3% of ωB97M-V's.", "its_parts_kJ_per_mol": {"ωB97M-V electronic energy": 255.9, "spin–orbit shift": 0.0, "PBE0-D3(BJ) zero-point energy": -11.0, "heating to 298 K": 2.4}, "PBE0-D3(BJ)_entropy_at_298_K_J_per_mol_K": 200, "ωB97M-V_Gibbs_energy_at_1_bar_kJ_per_mol": {"298 K": 188, "500 K": 146, "700 K": 105}, "D3(BJ)_dispersion's_part_of_PBE0's_value_kJ_per_mol": 17.1}, "ceilings_on_the_rate": {"method": "A rough ceiling, as no path was searched: the equilibrium constant, times the rate at which the two products would rejoin if every collision of hard spheres 5 Å across did so, and at most kT/h. A barrier to rejoining, a change of spin or the need to line up makes the real rate lower, perhaps by powers of ten. It's the forward rate alone, in the high-pressure limit, so a small molecule at a reactor's pressure can be far slower, and a surface far faster. The rates aren't checked against measurements, and an error of 10 kJ/mol changes one 8-fold at 300 °C. The methods share their entropies, whose error can be tenfold too, and isn't in the spread.", "200 °C": {"log10_of_the_rate_per_s": {"ωB97M-V": -7.2, "PBE0-D3(BJ)": -7.3, "r²SCAN-D4": -7.7, "ωB97M(2)": -6.9, "CCSD(T)": -7.7}, "spread_across_methods_in_powers_of_ten": 0.8, "in_ωB97M-V": {"set_by": "the products' parting", "ΔH_kJ_per_mol": 246, "log10_of_the_prefactor_of_exp(−ΔH/RT)_per_s": 19.9}}, "300 °C": {"log10_of_the_rate_per_s": {"ωB97M-V": -2.5, "PBE0-D3(BJ)": -2.5, "r²SCAN-D4": -2.9, "ωB97M(2)": -2.2, "CCSD(T)": -2.8}, "spread_across_methods_in_powers_of_ten": 0.7, "in_ωB97M-V": {"set_by": "the products' parting", "ΔH_kJ_per_mol": 244, "log10_of_the_prefactor_of_exp(−ΔH/RT)_per_s": 19.8}}, "400 °C": {"log10_of_the_rate_per_s": {"ωB97M-V": 0.9, "PBE0-D3(BJ)": 0.8, "r²SCAN-D4": 0.5, "ωB97M(2)": 1.1, "CCSD(T)": 0.6}, "spread_across_methods_in_powers_of_ten": 0.6, "in_ωB97M-V": {"set_by": "the products' parting", "ΔH_kJ_per_mol": 243, "log10_of_the_prefactor_of_exp(−ΔH/RT)_per_s": 19.7}}}, "species": [{"species": "[AlH2(OEt)]2", "name": "ethoxodihydridoaluminium dimer", "formula": "C4H14Al2O2", "spin": "singlet", "starts_relaxed": {"by the learned potential": 64, "by DFT, until clearly higher": 3}, "in_PBE0-D3(BJ)": {"bonds_to_the_centre": [{"ligand": "H", "count": 4, "distances_Å": {"Al–H": 1.587}, "bond_order": 0.89, "relaxed_force_constant_N_per_m": 207, "ligand's_intrinsic_charge_e": -0.25}, {"ligand": "OEt", "count": 2, "binds": "bridging", "distances_Å": {"Al–O": [1.845, 1.848]}, "sum_of_those_bonds'_orders": 0.92, "ligand's_intrinsic_charge_e": -0.4}], "angles_degrees": {"H–Al–H": [121], "H–Al–O": [109, 110, 114, 115], "O–Al–O": [82]}, "distance_between_the_centres_Å": 2.796, "bond_order_between_the_centres": 0.04, "centre's_charge_e": {"intrinsic": 0.91, "Bader": 2.37}, "dipole_moment_D": 0.07, "highest_filled_level_eV": -7.54, "orbital_gap_eV": 7.13, "zero_point_energy_kJ_per_mol": 450.8, "entropy_at_298_K_J_per_mol_K": 459, "strongest_harmonic_infrared_bands_[cm⁻¹,km/mol]": [[658, 249], [729, 723], [765, 419], [1104, 397], [1900, 780]], "atoms_Å": "Al 0.000 0.000 0.000; H 0.642 1.235 0.762; H -0.072 -0.038 -1.586; C 2.184 -3.329 1.209; C 1.887 -1.853 1.280; O 0.591 -1.575 0.757; H 2.137 -3.686 0.180; H 1.470 -3.901 1.806; H 3.182 -3.530 1.602; H 2.617 -1.284 0.698; H 1.934 -1.494 2.312; Al -1.019 -2.166 1.445; H -0.949 -2.141 3.031; H -1.657 -3.397 0.674; C -3.147 1.208 0.222; C -2.911 -0.281 0.210; O -1.607 -0.585 0.698; H -3.044 1.609 1.231; H -2.436 1.722 -0.429; H -4.151 1.432 -0.141; H -3.639 -0.792 0.845; H -3.011 -0.684 -0.802"}}, {"species": "AlH2(OEt)", "name": "ethoxodihydridoaluminium", "formula": "C2H7AlO", "spin": "singlet", "starts_relaxed": {"by the learned potential": 32, "by DFT, until clearly higher": 2}, "in_PBE0-D3(BJ)": {"bonds_to_the_centre": [{"ligand": "H", "count": 2, "distances_Å": {"Al–H": 1.584}, "bond_order": 0.89, "relaxed_force_constant_N_per_m": 211, "ligand's_intrinsic_charge_e": -0.25}, {"ligand": "OEt", "count": 1, "distances_Å": {"Al–O": 1.687}, "bond_order": 0.84, "relaxed_force_constant_N_per_m": 406, "ligand's_intrinsic_charge_e": -0.48}], "angles_degrees": {"H–Al–H": [125], "H–Al–O": [116, 119]}, "centre's_charge_e": {"intrinsic": 0.97, "Bader": 2.31}, "dipole_moment_D": 0.91, "highest_filled_level_eV": -8.04, "orbital_gap_eV": 6.99, "zero_point_energy_kJ_per_mol": 219.9, "entropy_at_298_K_J_per_mol_K": 329, "strongest_harmonic_infrared_bands_[cm⁻¹,km/mol]": [[610, 222], [780, 263], [1200, 204], [1921, 146], [1958, 184]], "atoms_Å": "Al 0.000 0.000 0.000; H -0.063 0.117 1.578; H -1.121 -0.637 -0.905; C 3.749 0.368 -0.687; C 2.540 1.209 -0.346; O 1.360 0.599 -0.799; H 4.667 0.870 -0.373; H 3.799 0.194 -1.763; H 3.701 -0.601 -0.186; H 2.626 2.192 -0.824; H 2.501 1.384 0.739"}}], "notes_on_the_results": {"remarks": ["The dimer is bridged by 2 OEt."]}, "run_times": ["search over shapes, conformers and spins, with the learned potential OrbMol-v2, 2 runs (11 to 22 atoms): 68 to 457 s each on 4 vCPUs (AMD EPYC).", "PBE0-D3(BJ) relaxations and vibrations, in the DFT code (22 atoms): 447 s on 8 vCPUs (AMD EPYC).", "single points in four functionals, with PBE0's charges and bond orders, in the DFT code (22 atoms): 163 s on 8 vCPUs (AMD EPYC).", "PBE0-D3(BJ) relaxations and vibrations, in the DFT code (11 atoms): 78 s on 4 vCPUs (AMD EPYC).", "single points in four functionals, with PBE0's charges and bond orders, in the DFT code (11 atoms): 58 s on 4 vCPUs (AMD EPYC).", "CCSD(T) in a triple-zeta basis, and MP2 in a quadruple-zeta one, in the DFT code (22 atoms): 258 s on 32 vCPUs (AMD EPYC).", "CCSD(T) in a triple-zeta basis, and MP2 in a quadruple-zeta one, in the DFT code (11 atoms): 26 s on 8 vCPUs (AMD EPYC)."]}